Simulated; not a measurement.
{"formula": "Sn5Sb", "space_group": "P6/mmm", "property": "optical response and colour of a metal", "method": {"name": "r²SCAN", "program": "dft", "known_error": "In our tests on 21 metals, its reflectance near 633 nm missed the measured one by 4 percentage points in the median, but by 19 to 28 in copper, TiN and AuAl₂, and in an earlier test by 38 in VN."}, "notes": ["The spectrum is that of independent particles, without local fields or spin–orbit coupling. The free electrons' damping isn't calculated, but taken as 0.1 eV. The transitions between bands are smeared by 0.1 eV, and their lifetimes, which would smooth peaks and dips, are left out.", "A reflectance is a flat surface's at normal incidence, and the colour is that of its mirror reflection in daylight. They and ε are means over polarisations. The film is free-standing and has that mean ε, and the sunlight is AM1.5G. The sphere is far smaller than the wavelength, and a value for a range is a mean over photon energy. The dip is the lowest clear local minimum from 390 to 750 nm, and its place is only rough.", "The lowest plasmon is taken as the first energy at which ε₁ rises through zero with an ε₂ under 2, or under 5 if that zero is sharp. The strongest peak of energy loss can lie far higher. Over 8 eV ε₁ often grazes zero, so the plasmon can be many eV wide, and another zero could have counted. Its energy hasn't been tested against measurement.", "The remaining notes are on the crystal's structure and ground state.", "r²SCAN puts grey tin, the reference for Sn, about 0.1 eV per atom too far below white tin, the metal (against the real difference in Mehl et al., arXiv:2010.07168). So a metal's formation energy can be about 0.1 eV too high for each Sn atom, as our fit to measured intermetallics also finds, with a wide scatter. That changes its energy above the hull only where elemental Sn is a competing phase."], "values": {"unscreened_plasma_energy_of_free_electrons_eV": 9.07, "least_unscreened_plasma_energy_over_polarisations_eV": 8.26, "polarisation_of_plasmon_and_onset": "across c", "lowest_plasmon_eV": 13.73, "interband_onset_eV": null, "reflectance_percent": {"450 nm": 87, "550 nm": 84, "633 nm": 77, "650 nm": 78}, "permittivity_at_633_nm": {"ε1": -26, "ε2": 28}, "dip_in_reflectance": {"wavelength_nm": 630, "reflectance_percent": 77}, "interband_ε2": {"0.5 eV": 128, "0.75 eV": 35, "1 eV": 22, "1.25 eV": 42, "1.5 eV": 34, "2 eV": 29, "3 eV": 6.1, "5 eV": 4.6}, "plasmonic_quality_−ε1/ε2_at_633_nm": 0.93, "colour_CIELAB": {"L*": 93, "a*": -3, "b*": -3, "C*": 4}, "sunlight_absorbed_by_an_opaque_piece_percent": 14, "daylight_through_a_10_nm_film_percent": 11, "width_of_hyperbolic_range_eV": 0.0, "absorption_of_a_small_sphere_in_water_um2_per_um3": {"400 to 700 nm": 4.9, "700 to 1350 nm": 1.7}, "mean_interband_ε2_from_800_to_2500_nm": 42}, "structure": {"cell": {"a": 5.626, "c": 6.117}, "sites": [["Sn", "1a", 0, 0, 0], ["Sn", "2c", "1/3", "2/3", 0], ["Sn", "2d", "1/3", "2/3", 0.5], ["Sb", "1b", 0, 0, 0.5]], "relaxed_in": "r²SCAN", "starting_structure": "a calculated one from the Alexandria database"}, "ground_state": {"method": "r²SCAN", "program": "dft", "energy_above_hull_meV_per_atom": 143, "magnetic_order": "none"}, "notes_on_the_results": {"notes": ["The free electrons' plasma energy is 9.07 eV (9.4 across c and 8.3 along c). The plasmon is given for light polarised across c, where the crystal conducts best. With the transitions between bands, the lowest plasmon lies at 13.73 eV, where that polarisation's ε₁ rises through zero and ε₂, with the free electrons' part, is 0.19.", "Up to 8 eV, the mean ε₂ of the transitions between bands has local peaks of 43 at 1.3 eV and 6.0 at 5.2 eV. For light polarised across c, the ε₂ of the transitions between bands is already over 1 at 0.3 eV, the lowest energy that is looked at, so no onset is given. A clear window, in which it stays under 1 just above the plasmon, is looked for only where the plasmon lies under 5 eV.", "At 633 nm, by axis, ε is −18 + 31i across c and −42 + 22i along c. Depending on the polarisation, it reflects 72% across c and 87% along c, a contrast of 15 points.", "Between 0.5 and 5 eV, a small sphere of it in water absorbs with its most prominent peak at 4.49 eV, where its cross-section for each volume is 213 μm² per μm³ and ε is −3.5 + 1.1i for the polarisation that absorbs most. The sphere's plasmon needs ε₁ near −3.5 and a small ε₂."]}, "run_times": {"this_property": ["r²SCAN single point with independent-particle optics (6 atoms, 448 k-points, 94 bands, k·p interpolation between the k-points): 70 s on 4 vCPUs (AMD EPYC)."]}}